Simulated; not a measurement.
{"formula": "CoFeO(BO3)", "space_group": "Pnma", "property": "infrared spectrum", "method": {"name": "r²SCAN+U (U = 2.3 eV on Co and 2.5 eV on Fe), from the harmonic vibrations at Γ and the Born charges, with those charges from Berry phases, and with the electronic permittivity in HSE06", "program": "dft", "known_error": "In our tests of r²SCAN on 200 measured infrared and Raman lines of 41 crystals, half of the frequencies were within 1.6% and nine in ten within 7%, soft ones worst, but no intensity was compared with a measurement; none of those tests was on a magnet."}, "notes": ["In our tests HSE06's electronic permittivity was 5% below the measured one in MnO, and 7 to 25% below PBEsol+U's in four oxides.", "By symmetry, the optical modes are 14Ag + 7B1g + 14B2g + 7B3g, seen in Raman spectra alone; 13B1u + 6B2u + 13B3u, seen in infrared spectra alone; and 7Au, seen in neither.", "Only a few kinds of bond are examined in naming a mode's motion, so it may also stretch others.", "The lines are at their harmonic, transverse frequencies. Stability away from Γ wasn't calculated. Intensities are areas, averaged over directions and for a mole of the formula as it's written. A relative one has the largest as 100, and is null where symmetry forbids the line. Brackets give the direction of the field that is absorbed. Only the main shares of the kinetic energy are given.", "The remaining notes are on the crystal's structure and ground state.", "In our tests on oxides, the gap in r²SCAN with a U missed measured ones by 0.5 eV on average, and was about as often too wide as too narrow.", "r²SCAN+U can choose the wrong magnetic order, or give one to a crystal that really has none."], "caution": "Some of these results are doubtful; see the notes after them.", "values": {"infrared_active_lines": 32, "strongest_line_cm-1": 1150, "its_intensity_km_per_mol": 1560, "total_intensity_km_per_mol": 5985, "highest_polar_longitudinal_frequency_cm-1": 1429, "lines": [{"frequency_cm-1": 91, "symmetry": "Au", "relative_intensity": null, "raman_active": false, "kinetic_energy": "Fe 52%, O 28%, Co 19%"}, {"frequency_cm-1": 95, "symmetry": "Au", "relative_intensity": null, "raman_active": false, "kinetic_energy": "Co 50%, O 26%, Fe 24%"}, {"frequency_cm-1": 106, "symmetry": "B1g", "relative_intensity": null, "raman_active": true, "kinetic_energy": "Co 64%, O 26%"}, {"frequency_cm-1": 109, "symmetry": "B3g", "relative_intensity": null, "raman_active": true, "kinetic_energy": "Co 62%, O 36%"}, {"frequency_cm-1": 122, "symmetry": "Ag", "relative_intensity": null, "raman_active": true, "kinetic_energy": "Co 59%, O 18%, Fe 17%"}, {"frequency_cm-1": 131, "symmetry": "B3u (∥ a)", "relative_intensity": 0, "raman_active": false, "kinetic_energy": "Co 67%, Fe 24%"}, {"frequency_cm-1": 132, "symmetry": "B1u (∥ c)", "relative_intensity": 0, "raman_active": false, "kinetic_energy": "Fe 48%, O 28%, Co 23%"}, {"frequency_cm-1": 134, "symmetry": "B2u (∥ b)", "relative_intensity": 2, "raman_active": false, "kinetic_energy": "Fe 49%, Co 35%"}, {"frequency_cm-1": 141, "symmetry": "Ag", "relative_intensity": null, "raman_active": true, "kinetic_energy": "Fe 63%, O 20%"}, {"frequency_cm-1": 142, "symmetry": "B2g", "relative_intensity": null, "raman_active": true, "kinetic_energy": "Co 49%, Fe 36%"}, {"frequency_cm-1": 159, "symmetry": "B3g", "relative_intensity": null, "raman_active": true, "kinetic_energy": "Fe 67%, O 22%"}, {"frequency_cm-1": 165, "symmetry": "Ag", "relative_intensity": null, "raman_active": true, "kinetic_energy": "Co 68%, O 17%"}, {"frequency_cm-1": 169, "symmetry": "B1g", "relative_intensity": null, "raman_active": true, "kinetic_energy": "Fe 80%"}, {"frequency_cm-1": 183, "symmetry": "B2u (∥ b)", "relative_intensity": 15, "raman_active": false, "kinetic_energy": "O 78%"}, {"frequency_cm-1": 187, "symmetry": "B3u (∥ a)", "relative_intensity": 1, "raman_active": false, "kinetic_energy": "O 49%, Fe 33%"}, {"frequency_cm-1": 193, "symmetry": "B1u (∥ c)", "relative_intensity": 9, "raman_active": false, "kinetic_energy": "O 65%, Fe 25%"}, {"frequency_cm-1": 193, "symmetry": "B3g", "relative_intensity": null, "raman_active": true, "kinetic_energy": "O 50%, Fe 27%", "motion": "shifts BO₃ groups"}, {"frequency_cm-1": 197, "symmetry": "B2g", "relative_intensity": null, "raman_active": true, "kinetic_energy": "Co 77%, Fe 15%"}, {"frequency_cm-1": 217, "symmetry": "B3u (∥ a)", "relative_intensity": 0, "raman_active": false, "kinetic_energy": "O 47%, Fe 38%"}, {"frequency_cm-1": 218, "symmetry": "B1u (∥ c)", "relative_intensity": 4, "raman_active": false, "kinetic_energy": "Co 60%, Fe 23%, O 16%"}, {"frequency_cm-1": 222, "symmetry": "Au", "relative_intensity": null, "raman_active": false, "kinetic_energy": "O 85%", "motion": "stretches Co–O"}, {"frequency_cm-1": 224, "symmetry": "B1g", "relative_intensity": null, "raman_active": true, "kinetic_energy": "O 92%", "motion": "turns BO₃ groups"}, {"frequency_cm-1": 237, "symmetry": "Au", "relative_intensity": null, "raman_active": false, "kinetic_energy": "O 80%", "motion": "stretches Fe–O"}, {"frequency_cm-1": 237, "symmetry": "B1g", "relative_intensity": null, "raman_active": true, "kinetic_energy": "O 86%", "motion": "stretches Fe–O"}, {"frequency_cm-1": 243, "symmetry": "Ag", "relative_intensity": null, "raman_active": true, "kinetic_energy": "O 67%, Co 17%", "motion": "shifts BO₃ groups"}, {"frequency_cm-1": 245, "symmetry": "B2g", "relative_intensity": null, "raman_active": true, "kinetic_energy": "Fe 38%, Co 33%, O 25%"}, {"frequency_cm-1": 246, "symmetry": "B1u (∥ c)", "relative_intensity": 1, "raman_active": false, "kinetic_energy": "Co 65%, O 18%"}, {"frequency_cm-1": 268, "symmetry": "B2u (∥ b)", "relative_intensity": 3, "raman_active": false, "kinetic_energy": "O 97%", "motion": "turns BO₃ groups"}, {"frequency_cm-1": 272, "symmetry": "B3u (∥ a)", "relative_intensity": 0, "raman_active": false, "kinetic_energy": "Co 51%, Fe 33%, O 16%"}, {"frequency_cm-1": 273, "symmetry": "B3g", "relative_intensity": null, "raman_active": true, "kinetic_energy": "O 100%", "motion": "turns BO₃ groups"}, {"frequency_cm-1": 281, "symmetry": "B2g", "relative_intensity": null, "raman_active": true, "kinetic_energy": "Fe 48%, O 40%"}, {"frequency_cm-1": 286, "symmetry": "B2g", "relative_intensity": null, "raman_active": true, "kinetic_energy": "O 50%, Co 24%, Fe 21%"}, {"frequency_cm-1": 302, "symmetry": "Ag", "relative_intensity": null, "raman_active": true, "kinetic_energy": "O 55%, Fe 24%, Co 21%"}, {"frequency_cm-1": 307, "symmetry": "B1u (∥ c)", "relative_intensity": 0, "raman_active": false, "kinetic_energy": "O 72%", "motion": "stretches Co–O and Fe–O"}, {"frequency_cm-1": 316, "symmetry": "B3u (∥ a)", "relative_intensity": 32, "raman_active": false, "kinetic_energy": "O 65%, Co 23%", "motion": "stretches Co–O"}, {"frequency_cm-1": 345, "symmetry": "B2g", "relative_intensity": null, "raman_active": true, "kinetic_energy": "O 89%", "motion": "stretches Co–O"}, {"frequency_cm-1": 347, "symmetry": "Ag", "relative_intensity": null, "raman_active": true, "kinetic_energy": "O 65%, Co 19%", "motion": "shifts BO₃ groups"}, {"frequency_cm-1": 349, "symmetry": "B2u (∥ b)", "relative_intensity": 21, "raman_active": false, "kinetic_energy": "O 66%, Co 25%", "motion": "stretches Co–O"}, {"frequency_cm-1": 352, "symmetry": "Au", "relative_intensity": null, "raman_active": false, "kinetic_energy": "O 69%, Co 26%", "motion": "turns BO₃ groups"}, {"frequency_cm-1": 366, "symmetry": "B1g", "relative_intensity": null, "raman_active": true, "kinetic_energy": "O 68%, Co 22%", "motion": "stretches Co–O"}, {"frequency_cm-1": 370, "symmetry": "Ag", "relative_intensity": null, "raman_active": true, "kinetic_energy": "O 60%, Fe 37%", "motion": "stretches Fe–O"}, {"frequency_cm-1": 371, "symmetry": "B3g", "relative_intensity": null, "raman_active": true, "kinetic_energy": "O 73%, Co 21%", "motion": "turns BO₃ groups"}, {"frequency_cm-1": 372, "symmetry": "B1u (∥ c)", "relative_intensity": 17, "raman_active": false, "kinetic_energy": "O 69%, Fe 18%", "motion": "shifts BO₃ groups"}, {"frequency_cm-1": 375, "symmetry": "B3u (∥ a)", "relative_intensity": 11, "raman_active": false, "kinetic_energy": "O 79%", "motion": "shifts BO₃ groups"}, {"frequency_cm-1": 400, "symmetry": "B2u (∥ b)", "relative_intensity": 24, "raman_active": false, "kinetic_energy": "O 86%", "motion": "stretches Fe–O"}, {"frequency_cm-1": 402, "symmetry": "Au", "relative_intensity": null, "raman_active": false, "kinetic_energy": "O 89%", "motion": "stretches Fe–O"}, {"frequency_cm-1": 412, "symmetry": "Ag", "relative_intensity": null, "raman_active": true, "kinetic_energy": "O 72%, Fe 27%", "motion": "stretches Fe–O"}, {"frequency_cm-1": 414, "symmetry": "B2g", "relative_intensity": null, "raman_active": true, "kinetic_energy": "O 86%", "motion": "stretches Fe–O"}, {"frequency_cm-1": 438, "symmetry": "B2g", "relative_intensity": null, "raman_active": true, "kinetic_energy": "O 59%, Fe 22%, B 15%", "motion": "shifts BO₃ groups"}, {"frequency_cm-1": 447, "symmetry": "B1g", "relative_intensity": null, "raman_active": true, "kinetic_energy": "O 94%", "motion": "stretches Fe–O"}, {"frequency_cm-1": 448, "symmetry": "B3g", "relative_intensity": null, "raman_active": true, "kinetic_energy": "O 95%", "motion": "stretches Fe–O"}, {"frequency_cm-1": 474, "symmetry": "B1u (∥ c)", "relative_intensity": 19, "raman_active": false, "kinetic_energy": "O 86%", "motion": "stretches Fe–O"}, {"frequency_cm-1": 488, "symmetry": "B3u (∥ a)", "relative_intensity": 10, "raman_active": false, "kinetic_energy": "O 84%", "motion": "stretches Fe–O"}, {"frequency_cm-1": 506, "symmetry": "B3u (∥ a)", "relative_intensity": 3, "raman_active": false, "kinetic_energy": "O 86%", "motion": "stretches Co–O and Fe–O"}, {"frequency_cm-1": 533, "symmetry": "B1u (∥ c)", "relative_intensity": 1, "raman_active": false, "kinetic_energy": "O 83%", "motion": "stretches Fe–O"}, {"frequency_cm-1": 571, "symmetry": "B2g", "relative_intensity": null, "raman_active": true, "kinetic_energy": "O 95%", "motion": "stretches Co–O and Fe–O"}, {"frequency_cm-1": 577, "symmetry": "Ag", "relative_intensity": null, "raman_active": true, "kinetic_energy": "O 98%", "motion": "stretches Co–O and Fe–O"}, {"frequency_cm-1": 602, "symmetry": "B3u (∥ a)", "relative_intensity": 0, "raman_active": false, "kinetic_energy": "O 88%", "motion": "bends BO₃ groups"}, {"frequency_cm-1": 608, "symmetry": "Ag", "relative_intensity": null, "raman_active": true, "kinetic_energy": "O 91%", "motion": "bends BO₃ groups"}, {"frequency_cm-1": 613, "symmetry": "B1u (∥ c)", "relative_intensity": 0, "raman_active": false, "kinetic_energy": "O 89%", "motion": "bends BO₃ groups"}, {"frequency_cm-1": 615, "symmetry": "B2g", "relative_intensity": null, "raman_active": true, "kinetic_energy": "O 89%", "motion": "bends BO₃ groups"}, {"frequency_cm-1": 632, "symmetry": "B1u (∥ c)", "relative_intensity": 0, "raman_active": false, "kinetic_energy": "O 90%", "motion": "bends BO₃ groups"}, {"frequency_cm-1": 633, "symmetry": "B2g", "relative_intensity": null, "raman_active": true, "kinetic_energy": "O 92%", "motion": "bends BO₃ groups"}, {"frequency_cm-1": 634, "symmetry": "Ag", "relative_intensity": null, "raman_active": true, "kinetic_energy": "O 89%", "motion": "bends BO₃ groups"}, {"frequency_cm-1": 638, "symmetry": "B3u (∥ a)", "relative_intensity": 0, "raman_active": false, "kinetic_energy": "O 91%", "motion": "bends BO₃ groups"}, {"frequency_cm-1": 711, "symmetry": "Au", "relative_intensity": null, "raman_active": false, "kinetic_energy": "B 77%, O 23%", "motion": "bends BO₃ groups"}, {"frequency_cm-1": 712, "symmetry": "B3g", "relative_intensity": null, "raman_active": true, "kinetic_energy": "B 76%, O 24%", "motion": "bends BO₃ groups"}, {"frequency_cm-1": 712, "symmetry": "B1g", "relative_intensity": null, "raman_active": true, "kinetic_energy": "B 75%, O 25%", "motion": "bends BO₃ groups"}, {"frequency_cm-1": 713, "symmetry": "B2u (∥ b)", "relative_intensity": 14, "raman_active": false, "kinetic_energy": "B 75%, O 24%", "motion": "bends BO₃ groups"}, {"frequency_cm-1": 935, "symmetry": "B3u (∥ a)", "relative_intensity": 3, "raman_active": false, "kinetic_energy": "O 96%", "motion": "stretches B–O symmetrically"}, {"frequency_cm-1": 937, "symmetry": "B2g", "relative_intensity": null, "raman_active": true, "kinetic_energy": "O 97%", "motion": "stretches B–O symmetrically"}, {"frequency_cm-1": 946, "symmetry": "B1u (∥ c)", "relative_intensity": 0, "raman_active": false, "kinetic_energy": "O 98%", "motion": "stretches B–O symmetrically"}, {"frequency_cm-1": 953, "symmetry": "Ag", "relative_intensity": null, "raman_active": true, "kinetic_energy": "O 98%", "motion": "stretches B–O symmetrically"}, {"frequency_cm-1": 1149, "symmetry": "Ag", "relative_intensity": null, "raman_active": true, "kinetic_energy": "B 77%, O 23%", "motion": "stretches B–O antisymmetrically"}, {"frequency_cm-1": 1150, "symmetry": "B1u (∥ c)", "relative_intensity": 100, "raman_active": false, "kinetic_energy": "B 77%, O 23%", "motion": "stretches B–O antisymmetrically"}, {"frequency_cm-1": 1236, "symmetry": "B3u (∥ a)", "relative_intensity": 5, "raman_active": false, "kinetic_energy": "B 72%, O 28%", "motion": "stretches B–O antisymmetrically"}, {"frequency_cm-1": 1252, "symmetry": "B2g", "relative_intensity": null, "raman_active": true, "kinetic_energy": "B 72%, O 28%", "motion": "stretches B–O antisymmetrically"}, {"frequency_cm-1": 1336, "symmetry": "B3u (∥ a)", "relative_intensity": 85, "raman_active": false, "kinetic_energy": "B 71%, O 29%", "motion": "stretches B–O antisymmetrically"}, {"frequency_cm-1": 1347, "symmetry": "Ag", "relative_intensity": null, "raman_active": true, "kinetic_energy": "B 72%, O 27%", "motion": "stretches B–O antisymmetrically"}, {"frequency_cm-1": 1379, "symmetry": "B2g", "relative_intensity": null, "raman_active": true, "kinetic_energy": "B 71%, O 29%", "motion": "stretches B–O antisymmetrically"}, {"frequency_cm-1": 1385, "symmetry": "B1u (∥ c)", "relative_intensity": 0, "raman_active": false, "kinetic_energy": "B 69%, O 31%", "motion": "stretches B–O antisymmetrically"}]}, "structure": {"cell": {"a": 9.334, "b": 3.114, "c": 9.394}, "sites": [["Co", "4c", 0.1015, 0.25, 0.1855], ["Fe", "4c", 0.1174, 0.25, 0.5679], ["B", "4c", 0.1682, 0.25, 0.8708], ["O", "4c", 0.0077, 0.25, 0.3837], ["O", "4c", 0.0243, 0.25, 0.8703], ["O", "4c", 0.2426, 0.25, 1.0001], ["O", "4c", 0.2447, 0.25, 0.7436]], "relaxed_in": "r²SCAN+U (U = 2.3 eV on Co and 2.5 eV on Fe)", "starting_structure": "a calculated one from the Alexandria database"}, "ground_state": {"method": "r²SCAN+U", "program": "dft", "energy_above_hull_meV_per_atom": 25, "magnetic_order": "ferrimagnetic"}, "notes_on_the_results": {"notes": ["The second strongest line, at 1336 cm⁻¹, is 85% as strong as the strongest, so a small error could make them change places.", "The Born charges, as means over directions and each element's atoms, are 2.37 for Co, 3.45 for Fe, 2.28 for B and −2.02 for O. A line's dipole needn't follow from the mean Born charges, since their principal values run from 2.52 to 4.16 for Fe, from 0.54 to 3.58 for B and from −2.98 to −1.30 for O.", "The remaining notes are on the crystal's structure and ground state.", "In rougher runs, whose k-points may differ, another magnetic order lies only 1.4 meV per Co or Fe atom above the one that is given, and has a gap in r²SCAN+U that is about 0.4 eV wider."]}, "run_times": {"this_property": ["r²SCAN+U finite-difference Γ-point phonons with their ground state (28 atoms, 48 k-points, spin-polarised): 17 min on 16 vCPUs (Intel Xeon).", "r²SCAN+U single point with Berry-phase polarisation, 29 runs (28 atoms, 81 k-points, spin-polarised): 17 s to 1.7 min each on 16 vCPUs, summing to 26 min.", "HSE06 single point (28 atoms, 20 k-points, spin-polarised): 3.0 min on 16 vCPUs (AMD EPYC).", "HSE06 DFPT permittivity and Born charges with their ground state (28 atoms, 20 k-points, further k-points of its own for the field's response, spin-polarised): 17 min on 32 vCPUs (Intel Xeon).", "Together these used 21 vCPU-hours."]}}